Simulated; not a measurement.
{"title": "On fluorinated bixbyite In₂O₃(111), with 3.4 F per nm², one In atom takes 1 Br in exchange for the surface's halide", "sort": "ligand exchange", "process": "A model of a step in thermal atomic layer etching. Materials and reagents are varied systematically, so this pair needn't be a known or workable etch.", "surface": "fluorinated bixbyite In₂O₃(111), with 3.4 F per nm². The reacting atom is one of the top In atoms, chosen for its bonds to F. It starts with 3 O and 3 F as neighbours, of which no F is terminal.", "notation": "Each energy is that of its equation's right side less the left, so it's negative where energy is released. What isn't in square brackets is a gas.", "series": [{"series": "On fluorides and fluorinated surfaces, a metal atom takes 1 Br in exchange for the surface's halide", "what_changes": "the surface", "here": "fluorinated bixbyite In₂O₃(111), with 3.4 F per nm²"}, {"series": "On fluorinated bixbyite In₂O₃(111), with 3.4 F per nm², one In atom takes 1 of an anionic ligand in exchange for the surface's halide", "what_changes": "the ligand", "here": "Br"}, {"series": "On fluorinated bixbyite In₂O₃(111), with 3.4 F per nm², one In atom takes one Br after another", "what_changes": "their number", "here": 1}], "method": {"slab": "The slab was cut from the bulk crystal, with 3 trilayers, of which the lowest is held. Some of the top layer's O were each exchanged for two F, at places that were sought with the learned potential PET-MAD and ranked in r²SCAN+rVV10. Its back has the same ending, which is held too. For this record DFT relaxed all but the 43 held atoms of the slab's 126 (In₄₈O₆₆F₁₂), in a periodic cell of 14.32 by 14.32 Å at 120° (1.78 nm²) that is 27.5 Å high.", "dft": "Plane-wave PAW DFT in our DFT code, with a cutoff of 570 eV (around which the plane waves fade out), a 2×2 mesh of k-points shifted from Γ by 0.5 and 0.5 of a step, Gaussian smearing of 0.02 eV and a dipole correction. Each gas is one molecule in a box, at the same cutoff. Structures were converged on r²SCAN+rVV10's own forces, to 0.03 eV/Å unless a doubt says otherwise, by our optimiser, in which a learned potential only chooses the next point. Each energy is then a single point with a search for lower electronic states, magnetic ones included. The values in HSE06-D3(BJ), rev-vdW-DF2, RPBE and ωB97M-V are such single points on r²SCAN+rVV10's structures, and not those methods' own minima or saddles. RPBE has no dispersion term, so can put a state that dispersion binds, as it does a large adsorbed molecule, far too high.", "search": "Each changed surface was searched with the potential PET-MAD-S 1.6, learned from r²SCAN without spin, with D3(BJ) added, in 144 to 576 relaxations from random starts, short hot dynamics, ligands placed anew and hops of anions. Only forms in which every ligand is whole and bonded to the reacting atom, and no other metal atom has moved by over 1.6 Å, were counted. Those counts include a deeper search, from new starts and with more moves of anions, for the surface without its In atom and 3 F. The vacancy was also searched without the limit on moves, which gained 0.1 eV at most. Molecules' shapes and spins were searched with the learned potential OrbMol-v2. DFT relaxed the lowest one or few of each, and its own lowest is given. A lower form may exist."}, "known_errors": ["This sort missed our check against the temperatures at which chlorosilanes and TiCl₄ begin to etch fluoride powders, which tests only an order. Over 17 cases, the energy of an atom's whole removal from one flat face in r²SCAN+rVV10 put 28 of 38 like pairs (74%) in the measured order, where the mark was 75% and chance gives 50%. Those cases rest on seven slabs, and no other ligand or sort of surface was tested.", "A search with twice the effort and another seed led DFT to a form of one of the changed surfaces over 0.1 eV lower in 11 of 46 repeated cases (by up to 1.33 eV). Those repeats were made without any deeper search. On halides, slabs with 1.5 to 2.1 times the atoms changed 12 cases' energies by 0.076 eV on average (2.1% of their mean size), and by at most 0.22. VASP, on the same structures and where it found the same total moments, changed 26 cases' energies by 0.035 eV on average (1.3% of their mean size), and by at most 0.18. A finer k-mesh changed 24 cases' energies by 0.007 eV on average (0.2% of their mean size), and by at most 0.08.", "With two or more ligands on the atom, one search alone can miss a far lower form. ", "Molecules and crystals passed our check of the changes between like cases, against measured or tabulated enthalpies, which include the vibrations that these energies lack. r²SCAN+rVV10's mean errors, with their shares of the enthalpies' mean size, were 0.17 eV (5%) for 19 sublimations of halides, 0.10 eV (9%) for 13 gaseous dimers and adducts, 0.31 eV (33%) for 9 gas reactions that each exchange two to four F for Cl (half of it from InF₃ alone) and 0.33 eV (35%) for 4 reactions that form gaseous acetylacetonates. In the first two groups its values mostly lie above the enthalpies. On r²SCAN+rVV10's structures the four shares were 4, 8, 50 and 52% in HSE06-D3(BJ); 11, 10, 39 and 46% in rev-vdW-DF2; 43, 42, 41 and 53% in RPBE; 4, 5, 35 and 24% in ωB97M-V.", "Energies are electronic ones, extrapolated to no smearing, with no zero-point, thermal or entropy terms and no spin–orbit coupling. They hold for this slab and coverage, and the slab's size wasn't varied for this case.", "These are differences between minima. No barrier was calculated, nor any decomposition of the ligands, and each gas is the one written molecule, though some would condense or form larger ones."], "values": [{"quantity": "energy to take up the last ligand from its acid", "definition": "[the starting surface] + HBr → [the surface with 1 Br on its In atom and 1 F fewer] + HF", "eV": {"r²SCAN+rVV10": -0.57, "HSE06-D3(BJ)": -0.82, "rev-vdW-DF2": -0.54, "RPBE": -0.31, "ωB97M-V": -0.6}, "agreement": "The 4 methods with dispersion agree on the sign, and span 0.28 eV, or 49% of r²SCAN+rVV10's value. RPBE, without dispersion, has the same sign as r²SCAN+rVV10."}, {"quantity": "energy for the atom to leave with its ligands", "definition": "[the surface with 1 Br on its In atom and 1 F fewer] → [the surface without its In atom and 3 F] + InF₂Br", "eV": {"r²SCAN+rVV10": 6.33, "HSE06-D3(BJ)": 6.01, "rev-vdW-DF2": 5.22, "RPBE": 3.36, "ωB97M-V": 6.38}, "agreement": "The 4 methods with dispersion agree on the sign, and span 1.16 eV, or 18% of r²SCAN+rVV10's value. RPBE, without dispersion, has the same sign as r²SCAN+rVV10."}, {"quantity": "energy for the atom to leave as its plain halide", "definition": "[the starting surface] → [the surface without its In atom and 3 F] + InF₃", "eV": {"r²SCAN+rVV10": 6.65, "HSE06-D3(BJ)": 6.17, "rev-vdW-DF2": 5.54, "RPBE": 3.88, "ωB97M-V": 6.68}, "agreement": "The 4 methods with dispersion agree on the sign, and span 1.14 eV, or 17% of r²SCAN+rVV10's value. RPBE, without dispersion, has the same sign as r²SCAN+rVV10."}, {"quantity": "energy of the whole removal from this site", "definition": "[the starting surface] + HBr → [the surface without its In atom and 3 F] + InF₂Br + HF", "eV": {"r²SCAN+rVV10": 5.76, "HSE06-D3(BJ)": 5.19, "rev-vdW-DF2": 4.68, "RPBE": 3.05, "ωB97M-V": 5.77}, "agreement": "The 4 methods with dispersion agree on the sign, and span 1.09 eV, or 19% of r²SCAN+rVV10's value. RPBE, without dispersion, has the same sign as r²SCAN+rVV10."}, {"quantity": "dimerisation energy of the product", "definition": "2 InF₂Br → (InF₂Br)₂", "eV": {"r²SCAN+rVV10": -2.17, "HSE06-D3(BJ)": -1.97, "rev-vdW-DF2": -1.79, "RPBE": -1.42, "ωB97M-V": -2.09}, "agreement": "The 4 methods with dispersion agree on the sign, and span 0.38 eV, or 18% of r²SCAN+rVV10's value. RPBE, without dispersion, has the same sign as r²SCAN+rVV10."}, {"quantity": "energy to take up the last ligand from another reagent", "definition": "[the starting surface] + SiBr₄ → [the surface with 1 Br on its In atom and 1 F fewer] + SiFBr₃", "eV": {"r²SCAN+rVV10": -1.12, "HSE06-D3(BJ)": -1.22, "rev-vdW-DF2": -1.02, "RPBE": -0.77, "ωB97M-V": -1.14}, "agreement": "The 4 methods with dispersion agree on the sign, and span 0.20 eV, or 18% of r²SCAN+rVV10's value. RPBE, without dispersion, has the same sign as r²SCAN+rVV10."}, {"quantity": "energy of the whole removal from this site by that reagent", "definition": "[the starting surface] + SiBr₄ → [the surface without its In atom and 3 F] + InF₂Br + SiFBr₃", "eV": {"r²SCAN+rVV10": 5.21, "HSE06-D3(BJ)": 4.79, "rev-vdW-DF2": 4.2, "RPBE": 2.59, "ωB97M-V": 5.24}, "agreement": "The 4 methods with dispersion agree on the sign, and span 1.04 eV, or 20% of r²SCAN+rVV10's value. RPBE, without dispersion, has the same sign as r²SCAN+rVV10."}], "states": {"about": "All of these are r²SCAN+rVV10's, unless a key names another method. An atom's number is its place in the cell, and a bonded neighbour is any atom within about 1.3 times the sum of the covalent radii. A slab's gap and edges are those of the whole thin slab at its k-points, surface states and underside included, so they aren't the material's own. Those points omit Γ, so they can overstate even the slab's gap, and serve only to compare states. Where a molecule has no bound empty level, its LUMO is a state of its box. The dipole is the whole cell's, and is positive where its positive end is on top. Numbers differ from state to state. Positions are those of the reacting atom, its ligands and their bonded neighbours, or of the atoms around a vacancy, with the vacuum along +z.", "each": [{"state": "the starting surface", "formula": "In₄₈O₆₆F₁₂", "bonded_neighbours_Å": {"In102": "O85 2.11, O86 2.11, O84 2.11, F122 2.22, F123 2.22, F121 2.22"}, "bonds_that_tie_it_to_the_surface_Å": {"In102": [2.11, 2.11, 2.11, 2.22, 2.22, 2.22]}, "bader_charges_e": {"In102": 2.03}, "gap_eV": {"r²SCAN+rVV10": 1.99, "HSE06-D3(BJ)": 2.96}, "band_edges_from_the_vacuum_eV": {"r²SCAN+rVV10": {"highest_filled": -7.25, "lowest_empty": -5.26}, "HSE06-D3(BJ)": {"highest_filled": -7.94, "lowest_empty": -4.98}}, "dipole_e_Å": 0.04, "positions_Å": "O84 15.99 0.97 12.30; O85 14.33 -1.93 12.30; O86 12.65 0.96 12.30; In102 14.32 0.00 13.16; F121 14.38 1.89 14.32; F122 12.66 -0.89 14.32; F123 15.92 -0.99 14.32"}, {"state": "the surface with 1 Br on its In atom and 1 F fewer", "formula": "In₄₈O₆₆BrF₁₁", "bonded_neighbours_Å": {"In102": "O84 2.09, O86 2.11, O85 2.12, F121 2.24, F122 2.24, Br126 2.75"}, "bonds_that_tie_it_to_the_surface_Å": {"In102": [2.09, 2.11, 2.12, 2.24, 2.24]}, "ligands'_bonds_to_metal_atoms_Å": ["Br: Br126–In101 2.96, Br126–In102 2.75, Br126–In111 2.75"], "rise_from_its_starting_place_Å": 0.02, "bader_charges_e": {"In102": 1.94, "Br126": -0.53}, "gap_eV": {"r²SCAN+rVV10": 2.02, "HSE06-D3(BJ)": 2.98}, "band_edges_from_the_vacuum_eV": {"r²SCAN+rVV10": {"highest_filled": -7.23, "lowest_empty": -5.21}, "HSE06-D3(BJ)": {"highest_filled": -7.92, "lowest_empty": -4.94}}, "dipole_e_Å": 0.07, "positions_Å": "O84 15.99 0.98 12.29; O85 14.31 -1.91 12.32; O86 12.65 0.94 12.33; In101 12.52 -3.05 13.10; In102 14.36 0.02 13.18; In111 10.79 0.21 13.48; F121 14.41 1.94 14.33; F122 16.01 -0.98 14.31; Br126 12.67 -0.92 15.14"}, {"state": "HBr", "formula": "HBr", "bonded_neighbours_Å": {"H1": "Br2 1.42"}, "bader_charges_e": {"H1": 0.13, "Br2": -0.13}}, {"state": "HF", "formula": "HF", "bonded_neighbours_Å": {"H1": "F2 0.92"}, "bader_charges_e": {"H1": 0.72, "F2": -0.72}}, {"state": "the surface without its In atom and 3 F", "formula": "In₄₇O₆₆F₉", "other_starts_relaxed_by_dft_lie_higher_by_eV": [0.38, 0.4, 0.47], "bonded_neighbours_Å": {"O86": "In110 2.06, In61 2.08, In100 2.13", "O85": "In109 2.06, In59 2.08, In101 2.13", "O84": "In108 2.06, In60 2.08, In99 2.13", "F120": "In110 2.12, In101 2.21", "F121": "In109 2.12, In99 2.21", "In110": "O86 2.06, O92 2.15, O89 2.15, O117 2.16, F120 2.12", "In109": "O85 2.06, O91 2.15, O88 2.15, O119 2.16, F121 2.12", "In108": "O84 2.06, O90 2.15, O87 2.15, O118 2.16, F122 2.12"}, "gap_eV": {"r²SCAN+rVV10": 1.71, "HSE06-D3(BJ)": 2.71}, "dipole_e_Å": 0.43, "positions_Å": "O84 16.06 0.93 12.23; O85 14.26 -1.97 12.23; O86 12.65 1.04 12.23; In108 16.14 2.71 13.27; In109 15.75 -2.93 13.27; In110 11.07 0.22 13.27; F120 12.13 -1.15 14.48; F121 16.41 -1.32 14.48"}, {"state": "InF₂Br", "formula": "InBrF₂", "bonded_neighbours_Å": {"In1": "F2 1.93, F3 1.93, Br4 2.41"}, "bader_charges_e": {"In1": 1.82, "F2": -0.69, "F3": -0.69, "Br4": -0.43}, "homo_lumo_gap_eV": {"r²SCAN+rVV10": 4.44, "HSE06-D3(BJ)": 5.31}, "positions_Å": "In1 8.07 8.58 8.07; F2 8.14 9.75 9.60; F3 8.51 9.46 6.41; Br4 7.49 6.24 8.21"}, {"state": "InF₃", "formula": "InF₃", "bonded_neighbours_Å": {"In1": "F4 1.92, F3 1.92, F2 1.92"}, "bader_charges_e": {"In1": 2.05, "F4": -0.68}}, {"state": "(InF₂Br)₂", "formula": "In₂Br₂F₄", "bonded_neighbours_Å": {"In1": "F2 1.92, F3 2.10, F7 2.10, Br4 2.41", "In5": "F6 1.92, F7 2.10, F3 2.10, Br8 2.41"}, "bader_charges_e": {"In1": 1.88, "In5": 1.88, "F7": -0.74, "Br8": -0.44}}, {"state": "SiBr₄", "formula": "SiBr₄", "bonded_neighbours_Å": {"Si1": "Br4 2.19, Br3 2.19, Br5 2.19, Br2 2.19"}, "bader_charges_e": {"Si1": 2.72, "Br5": -0.68}}, {"state": "SiFBr₃", "formula": "SiBr₃F", "bonded_neighbours_Å": {"Si1": "F2 1.58, Br3 2.18, Br4 2.18, Br5 2.18"}, "bader_charges_e": {"Si1": 2.94, "F2": -0.86, "Br5": -0.69}}]}, "run_times": ["r²SCAN+rVV10 relaxation in our DFT code, with the learned potential PET-MAD choosing the steps, 10 runs (122 to 126 atoms): 87 to 196 s each on 16 vCPUs (AMD EPYC).", "r²SCAN+rVV10 single point in our DFT code, with a search for lower electronic states, 10 runs (122 to 126 atoms): 194 to 321 s each on 16 vCPUs (AMD EPYC).", "search for low forms with the learned potential PET-MAD and D3(BJ), 5 runs (122 to 126 atoms): 980 to 3,901 s each on 16 vCPUs (AMD EPYC, Intel Xeon).", "search for low forms with the learned potential PET-MAD and D3(BJ) (126 atoms): 1,986 s on 32 vCPUs (AMD EPYC).", "rev-vdW-DF2 single point in our DFT code, with a search for lower electronic states, 4 runs (122 to 126 atoms): 163 to 227 s each on 16 vCPUs (AMD EPYC, Intel Xeon).", "RPBE single point in our DFT code, with a search for lower electronic states, 4 runs (122 to 126 atoms): 143 to 189 s each on 16 vCPUs (AMD EPYC).", "HSE06-D3(BJ) single point in our DFT code, with a search for lower electronic states, 3 runs (122 to 126 atoms): 30 to 31 s each on one H200.", "ωB97M-V single point in our DFT code, with a search for lower electronic states, 3 runs (122 to 126 atoms): 99 to 112 s each on one H200.", "search for a molecule's low forms with the learned potential OrbMol-v2, 7 runs (2 to 7 atoms): 9 to 20 s each on 8 vCPUs (AMD EPYC, Intel Xeon).", "r²SCAN+rVV10 relaxation of a molecule in our DFT code, with the learned potential OrbMol-v2 choosing the steps, 7 runs (2 to 8 atoms): 12 to 45 s each on 16 vCPUs (AMD EPYC).", "r²SCAN+rVV10 single point of a molecule in our DFT code, with a search for lower electronic states, 6 runs (2 to 5 atoms): 32 to 57 s each on 8 vCPUs (AMD EPYC).", "rev-vdW-DF2 single point of a molecule in our DFT code, with a search for lower electronic states, 6 runs (2 to 5 atoms): 18 to 42 s each on 8 vCPUs (AMD EPYC).", "RPBE single point of a molecule in our DFT code, with a search for lower electronic states, 6 runs (2 to 5 atoms): 9 to 19 s each on 8 vCPUs (AMD EPYC).", "HSE06-D3(BJ) single point of a molecule in our DFT code, with a search for lower electronic states, 3 runs (2 to 4 atoms): 19 to 23 s each on 8 vCPUs (AMD EPYC).", "ωB97M-V single point of a molecule in our DFT code, with a search for lower electronic states, 3 runs (2 to 4 atoms): 58 to 66 s each on 8 vCPUs (AMD EPYC).", "HSE06-D3(BJ) single point in our DFT code, with a search for lower electronic states (122 atoms): 34 s on one H100.", "ωB97M-V single point in our DFT code, with a search for lower electronic states (122 atoms): 114 s on one H100.", "HSE06-D3(BJ) single point of a molecule in our DFT code, with a search for lower electronic states, 4 runs (4 to 8 atoms): 8 to 11 s each on one H200.", "ωB97M-V single point of a molecule in our DFT code, with a search for lower electronic states, 3 runs (4 to 8 atoms): 12 to 17 s each on one H200.", "r²SCAN+rVV10 single point of a molecule in our DFT code, with a search for lower electronic states (8 atoms): 26 s on 16 vCPUs (AMD EPYC).", "rev-vdW-DF2 single point of a molecule in our DFT code, with a search for lower electronic states (8 atoms): 22 s on 16 vCPUs (AMD EPYC).", "RPBE single point of a molecule in our DFT code, with a search for lower electronic states (8 atoms): 11 s on 16 vCPUs (AMD EPYC).", "ωB97M-V single point of a molecule in our DFT code, with a search for lower electronic states (5 atoms): 17 s on one H100."]}